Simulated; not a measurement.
{"formula": "Rh5Zn4Al", "space_group": "P4/mmm", "property": "relaxed structure and formation energy", "method": {"name": "r²SCAN", "program": "dft", "known_error": "On alloys and other crystals with few anions or none in our tests, it missed measured formation enthalpies by 0.05 eV per atom and volumes by 1.5% on average. Its competing phases and elements may have used any of our builds. Put on one zero, their energies agreed within 0.13 meV per atom in nine of ten, but about one magnetic run in fifty ended in another state."}, "notes": ["A learned potential took the relaxation's first steps, and DFT finished it. No distortion of lower symmetry was looked for, except any that an order of spins or orbitals brings, so the crystal may be unstable against one.", "The hull is built from a list of measured and predicted phases of these elements, in the same method. Most of those were relaxed by a learned potential and then loosely by DFT, which in a few left the potential's cell as it was.", "In our tests the cohesive energies of 22 transition metals missed by 0.4 eV per atom on average, and a compound carries its elements' errors in proportion.", "The states at the Fermi level are averaged over about 0.1 eV.", "A label such as Rh1 counts that element's sites, in the structure's order.", "The formation energy is relative to fcc Rh, hcp Zn and fcc Al.", "Our list of phases has no other structure of this formula, so none was compared."], "structure": {"cell": {"a": 2.979, "c": 14.939}, "sites": [["Rh", "1a", 0, 0, 0], ["Rh", "2g", 0, 0, 0.2006], ["Rh", "2g", 0, 0, 0.4024], ["Zn", "2h", 0.5, 0.5, 0.1002], ["Zn", "2h", 0.5, 0.5, 0.2992], ["Al", "1d", 0.5, 0.5, 0.5]], "relaxed_in": "r²SCAN", "before_relaxation": {"source": "a calculated one from the Alexandria database", "space_group": "P4/mmm", "cell": {"a": 3.014, "c": 15.121}, "sites": [["Rh", "1a", 0, 0, 0], ["Rh", "2g", 0, 0, 0.2011], ["Rh", "2g", 0, 0, 0.4034], ["Zn", "2h", 0.5, 0.5, 0.1002], ["Zn", "2h", 0.5, 0.5, 0.2998], ["Al", "1d", 0.5, 0.5, 0.5]]}}, "values": {"formation_energy_eV_per_atom": -0.61, "energy_above_hull_meV_per_atom": 1, "cohesive_energy_eV_per_atom": 4.28, "band_gap_eV": 0.0, "states_at_fermi_level_per_eV_per_atom": 0.38, "unenhanced_sommerfeld_coefficient_mJ_per_K2_per_mol_of_atoms": 0.89, "density_g_per_cm3": 10.06, "volume_Å3_per_atom": 13.26, "magnetic_order": "none", "dimensions_of_bonding": 3, "is_polar": false, "nearest_neighbours_Å": {"Rh–Al": 2.56, "Rh–Zn": 2.57}, "neighbours": {"Rh1": "8 Zn at 2.58 Å and 6 Rh (4 at 2.98 and 2 at 3.00 Å)", "Rh2": "8 Zn (4 at 2.57 and 4 at 2.59 Å) and 6 Rh (4 at 2.98, 1 at 3.00 and 1 at 3.02 Å)", "Rh3": "4 Al at 2.56 Å, 4 Zn at 2.61 Å and 6 Rh (1 at 2.92, 4 at 2.98 and 1 at 3.02 Å)", "Zn1": "8 Rh (4 at 2.58 and 4 at 2.59 Å) and 6 Zn (1 at 2.97, 4 at 2.98 and 1 at 2.99 Å)", "Zn2": "8 Rh (4 at 2.57 and 4 at 2.61 Å), 5 Zn (1 at 2.97 and 4 at 2.98 Å) and 1 Al at 3.00 Å", "Al": "8 Rh at 2.56 Å, 4 Al at 2.98 Å and 2 Zn at 3.00 Å"}, "lowest_mixture_of_other_formulas": [{"formula": "Rh6Zn5Al", "space_group": "Cmmm", "share_of_atoms": 0.6, "formation_energy_eV_per_atom": -0.583, "structure_is_from": "Alexandria"}, {"formula": "Rh4Zn3Al", "space_group": "P4/mmm", "share_of_atoms": 0.4, "formation_energy_eV_per_atom": -0.654, "structure_is_from": "Alexandria"}], "energy_above_that_mixture_meV_per_atom": 1}, "notes_on_the_results": {"notes": ["The relaxed crystal is itself among the listed phases, one from Alexandria.", "No lower state came from starting with parallel or opposed spins."]}, "run_times": {"relaxation_and_ground_state": ["The learned potential PET-MAD, first guess at the structure, which DFT may not use (10 atoms): 11 s on 4 vCPUs (Intel Xeon).", "r²SCAN single point, 7 runs (10 atoms): from 10 s (288 k-points, light settings) to 18 s (676 k-points) on 4 vCPUs (AMD EPYC), summing to 97 s.", "r²SCAN single point, 4 runs (20 atoms, 144 k-points, spin-polarised, light settings): 9 to 18 s each on 16 vCPUs (AMD EPYC), summing to 49 s.", "r²SCAN relaxation (10 atoms, 324 k-points, 5 steps): 8 s on 16 vCPUs (AMD EPYC).", "r²SCAN single point with band energies (10 atoms, 507 k-points, bands at 169 k-points): 10 s on 16 vCPUs (AMD EPYC).", "Together these used 25 vCPU-minutes."]}}